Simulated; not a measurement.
{"material": "Dy on AlAs(001)", "family": "semiconductors under one contact", "design": {"semiconductor": "AlAs", "face": "(001)", "contact": "Dy"}, "name": "Dy on AlAs(001)", "semiconductor": "AlAs", "semiconductor_face": "(001)", "contact": "Dy", "contact_structure": "hcp", "contact_space_group": "P6_3/mmc", "spin": "none, so any magnetic order is left out", "terminating_element": null, "segregated_element": null, "method": "Periodic cells of alternating semiconductor and contact, each with two interfaces and its own orientation of the contact, which takes the strain. The learned potential PET-MAD chose each cell's endings and arrangement. Our DFT code then relaxed all but the semiconductor's middle in r²SCAN (PAW, 480 eV). A barrier joins r²SCAN's Fermi level to the bulk's HSE06 band edges through the electrostatic potential in that middle, with spin–orbit coupling in the valence edge. It and the interface energy are means of the cell's two interfaces. The interface energy is against the bulk semiconductor and the strained contact, whose strain energy is the learned potential's, at the chemical potentials given, and against the pure element for any added atoms. A relaxation has settled once its forces are under 0.12 eV/Å and the next step promises under 0.03 eV, or once they are under 0.35 eV/Å and two steps have gained under 0.03 eV.", "check_against_measurements": {"summary": "The calculated electron barriers were compared with 84 published values, for cleanly laid metals and a few silicides on 16 semiconductors, and their difference between two semiconductors under one contact was 0.42 eV off (root mean square), or 0.38 eV without two partly finished cases. Diamond, SiC, GaN and ZnO were then set aside, as their barriers had been 0.6 to 1.2 eV off in separate checks of changing the contact, and on the other eleven it was 0.30 eV off, against 0.58 eV for predicting none, with barriers that were 0.16 eV too low on average, and nearly 0.4 eV on ZnS, ZnTe and CdTe. The difference between two contacts on one III–V crystal was worse than predicting none, and so was that between two nitrides or other such compounds on Si or Ge. On Ge, counting a later comparison, six of the seven contacts that were calculated under 0.35 eV measure 0.49 to 0.60. The ordered alloys, InAs, GaSb, AlSb, AlP, BP, BAs, BeTe, CdSe, the polar faces of CdS, compound contacts on any of these but Si and Ge, hole barriers, interface energies and the effect of changing the face are unchecked.", "properties": {"electron barrier": {"bar": "missed, with an error in a change of 0.42 eV, against a bar of 0.40 and 1.50 for predicting no change, once two partly finished cases are counted", "least_change_taken_as_resolved": "0.45 eV"}}, "failed": {"a barrier's change between two contacts on one III–V crystal": "an error in a change of 0.22 eV, against a bar of 0.40 and 0.17 for predicting no change", "a barrier's change between two nitrides or other such compounds on Si or Ge": "an error in a change of 0.36 eV, against a bar of 0.40 and 0.26 for predicting no change"}}, "known_limit": "Where our DFT code holds a lanthanide's 4f shell in the core, it uses pslibrary's PAW files with an added f projector. That projector was set by agreement with VASP, so a repeat in VASP isn't wholly independent.", "notes": ["arsenic's chemical potential is against its layers as r²SCAN relaxed them, which lie much further apart than in grey arsenic", "the 4f electrons of Dy are held in the core, as for a trivalent atom", "every interface is clean and at 0 K; the search lets the outer 3 to 4 Å of each crystal mix, which for a reactive metal can take up most or all of the contact, as that may be only 11 Å thick", "the search is short and can miss the lowest arrangement, and the barriers have no image lowering or band bending", "the k-mesh is shifted to leave out the zone's centre, so states at a band's very edge aren't sampled; a negative barrier means that the Fermi level lies in the band, and its size is rough", "VASP supplied the band edges' small steps from the k-mesh to the true extrema, and the spin–orbit shift", "the learned potential was given Y in place of Dy"], "caution": "Some of these results are doubtful; see the notes after them.", "electron_barrier_eV": 0.34, "hole_barrier_eV": 1.65, "hse06_band_gap_eV": 1.99, "interface_energy_J_per_m2": -2.01, "values_are": "means over the cells", "cells_without_a_result": 0, "barrier_standard_error_eV": 0.08, "barrier_standard_error_is": "from the 0.14 eV by which such a contact's cells usually scatter", "chemical_potentials_against_the_elements_eV": {"Al": -0.63, "As": -0.63, "Dy": 0.0}, "cells": [{"contact_face": "(10-10)", "contact_strains_percent": [4.2, 1.5], "area_angstrom2": 64.4, "formula": "Al33As37Dy29", "electron_barrier_eV": 0.21, "hole_barrier_eV": 1.78, "interface_energy_J_per_m2": -1.92, "rough_electron_barriers_at_the_semiconductors_upper_and_lower_faces_from_the_field_in_its_middle_eV": [0.07, 0.35], "k_mesh": [6, 2, 1], "largest_force_eV_per_angstrom": 0.078, "relaxation_settled": true, "thickest_mixed_layer_angstrom": 5.6, "contact_atoms": 29, "contact_atoms_over_3.6_angstrom_from_the_semiconductors": 4, "structure_from_the_learned_potential": {"lattice_angstrom": [[4.014, 4.014, 0.0], [-8.028, 8.028, 0.0], [-1.496, 0.779, 38.712]], "species": ["Dy", "Dy", "Dy", "As", "As", "As", "Dy", "Dy", "Dy", "Dy", "Al", "As", "Al", "Al", "Al", "Al", "Dy", "Dy", "Dy", "As", "As", "As", "As", "Al", "Al", "Al", "Al", "As", "As", "As", "As", "Al", "Al", "Al", "Al", "As", "As", "As", "As", "Al", "Al", "Al", "Al", "As", "As", "As", "As", "Al", "Al", "Al", "Al", "As", "As", "As", "As", "Al", "Al", "Al", "Al", "As", "As", "As", "As", "Al", "Al", "Al", "Al", "As", "As", "As", "As", "Al", "Al", "Al", "Al", "Dy", "Dy", "As", "As", "Dy", "As", "Dy", "As", "Dy", "Dy", "Dy", "As", "Dy", "Dy", "Dy", "Dy", "Dy", "Dy", "Dy", "Dy", "Dy", "Dy", "Dy", "Dy"], "cartesian_positions_angstrom": [[-1.42, 9.104, -16.606], [1.127, 6.338, -16.273], [-4.089, 11.77, -15.543], [-3.694, 8.779, -15.127], [-3.554, 4.489, -14.493], [1.284, 4.379, -14.135], [-1.804, 6.598, -13.712], [-1.165, 2.892, -13.238], [-5.705, 9.693, -13.261], [-5.842, 5.96, -13.026], [-7.984, 8.063, -12.34], [-3.935, 7.83, -11.827], [1.538, 4.324, -11.429], [-1.089, 5.014, -10.954], [-1.527, 7.726, -10.881], [1.024, 7.008, -10.742], [-4.028, 10.038, -9.866], [-0.027, 2.012, -9.855], [-4.006, 6.025, -9.575], [-6.06, 8.052, -8.712], [2.089, 3.988, -8.696], [-1.968, 4.019, -8.62], [-2.1, 8.091, -8.479], [0.122, 4.041, -7.167], [-7.994, 8.025, -7.103], [-0.021, 7.948, -7.102], [-4.178, 8.075, -7.04], [0.003, 2.032, -5.723], [0.008, 5.986, -5.696], [-4.021, 5.996, -5.72], [-4.017, 10.062, -5.661], [-2.007, 10.034, -4.257], [2.007, 2.007, -4.257], [-2.007, 2.007, -4.257], [-2.007, 6.021, -4.257], [-6.021, 8.028, -2.838], [2.007, 4.014, -2.838], [-2.007, 4.014, -2.838], [-2.007, 8.028, -2.838], [0.0, 8.028, -1.419], [-4.014, 8.028, -1.419], [0.0, 0.0, -1.419], [0.0, 4.014, -1.419], [-4.014, 6.021, 0.0], [-4.014, 10.034, 0.0], [0.0, 2.007, 0.0], [0.0, 6.021, 0.0], [-2.007, 2.007, 1.419], [-2.007, 6.021, 1.419], [-2.007, 10.034, 1.419], [2.007, 2.007, 1.419], [-2.007, 4.014, 2.838], [-2.007, 8.028, 2.838], [-6.021, 8.028, 2.838], [2.007, 4.014, 2.838], [0.0, 0.0, 4.257], [0.0, 4.014, 4.257], [-4.014, 4.014, 4.257], [-4.014, 8.028, 4.257], [0.001, 2.001, 5.7], [0.042, 6.011, 5.723], [-4.069, 6.026, 5.667], [-4.005, 10.042, 5.729], [-2.052, 6.008, 6.988], [1.99, 2.027, 7.105], [2.058, 5.968, 7.166], [-6.006, 6.057, 7.154], [-1.979, 4.046, 8.462], [-5.939, 8.113, 8.636], [-2.001, 7.98, 8.514], [2.164, 3.932, 8.702], [0.091, 4.705, 9.72], [-3.912, 8.707, 9.947], [0.041, 7.527, 9.967], [-3.762, 11.479, 10.098], [-2.425, 5.958, 10.671], [1.882, 2.212, 11.505], [-4.259, 7.506, 12.181], [-0.78, 4.002, 11.995], [1.006, 6.182, 12.502], [3.919, 4.256, 12.435], [-2.312, 9.558, 12.707], [-0.595, 7.742, 14.252], [-2.721, 5.861, 14.554], [-0.073, 2.654, 14.296], [-5.484, 8.368, 14.774], [-1.085, 4.252, 16.318], [3.237, 3.462, 15.204], [0.857, 6.303, 16.315], [-2.157, 9.213, 16.182], [0.601, 2.228, 17.616], [-2.042, 4.957, 18.821], [-4.685, 7.649, 18.285], [1.582, 5.316, 19.868], [-1.388, 8.312, 19.416], [-4.017, 10.958, 18.806], [-0.96, 3.833, 22.022], [-3.684, 6.518, 21.497], [-6.523, 9.501, 21.025]]}, "structure_relaxed_in_r2scan": {"lattice_angstrom": [[4.014, 4.014, 0.0], [-8.028, 8.028, 0.0], [-1.436, 0.702, 38.422]], "species": ["Dy", "Dy", "Dy", "As", "As", "As", "Dy", "Dy", "Dy", "Dy", "Al", "As", "Al", "Al", "Al", "Al", "Dy", "Dy", "Dy", "As", "As", "As", "As", "Al", "Al", "Al", "Al", "As", "As", "As", "As", "Al", "Al", "Al", "Al", "As", "As", "As", "As", "Al", "Al", "Al", "Al", "As", "As", "As", "As", "Al", "Al", "Al", "Al", "As", "As", "As", "As", "Al", "Al", "Al", "Al", "As", "As", "As", "As", "Al", "Al", "Al", "Al", "As", "As", "As", "As", "Al", "Al", "Al", "Al", "Dy", "Dy", "As", "As", "Dy", "As", "Dy", "As", "Dy", "Dy", "Dy", "As", "Dy", "Dy", "Dy", "Dy", "Dy", "Dy", "Dy", "Dy", "Dy", "Dy", "Dy", "Dy"], "cartesian_positions_angstrom": [[-1.448, 9.138, -16.596], [1.123, 6.358, -16.366], [-4.154, 11.791, -15.497], [-3.657, 8.668, -15.071], [-3.603, 4.452, -14.427], [1.233, 4.452, -14.079], [-1.86, 6.58, -13.627], [-1.262, 2.939, -13.158], [-5.732, 9.698, -13.287], [-5.853, 5.914, -12.999], [-8.045, 8.08, -12.327], [-4.004, 7.84, -11.82], [1.458, 4.344, -11.41], [-1.127, 5.025, -10.895], [-1.532, 7.745, -10.854], [0.992, 6.98, -10.646], [-3.974, 10.026, -9.893], [-0.038, 1.999, -9.844], [-3.988, 6.022, -9.646], [-6.044, 8.038, -8.689], [2.122, 3.94, -8.662], [-1.944, 4.034, -8.582], [-2.11, 8.111, -8.456], [0.143, 4.046, -7.156], [-7.976, 8.008, -7.089], [-0.016, 7.96, -7.111], [-4.169, 8.072, -7.041], [0.011, 2.026, -5.702], [0.013, 5.997, -5.678], [-4.02, 5.996, -5.699], [-4.017, 10.053, -5.631], [-2.007, 10.034, -4.257], [2.007, 2.007, -4.257], [-2.007, 2.007, -4.257], [-2.007, 6.021, -4.257], [-6.021, 8.028, -2.838], [2.007, 4.014, -2.838], [-2.007, 4.014, -2.838], [-2.007, 8.028, -2.838], [0.0, 8.028, -1.419], [-4.014, 8.028, -1.419], [0.0, 0.0, -1.419], [0.0, 4.014, -1.419], [-4.014, 6.021, 0.0], [-4.014, 10.034, 0.0], [0.0, 2.007, 0.0], [0.0, 6.021, 0.0], [-2.007, 2.007, 1.419], [-2.007, 6.021, 1.419], [-2.007, 10.034, 1.419], [2.007, 2.007, 1.419], [-2.007, 4.014, 2.838], [-2.007, 8.028, 2.838], [-6.021, 8.028, 2.838], [2.007, 4.014, 2.838], [0.0, 0.0, 4.257], [0.0, 4.014, 4.257], [-4.014, 4.014, 4.257], [-4.014, 8.028, 4.257], [-0.006, 2.001, 5.685], [0.037, 6.019, 5.692], [-4.078, 6.02, 5.644], [-4.016, 10.036, 5.723], [-2.055, 6.036, 6.977], [1.973, 2.002, 7.13], [2.04, 5.972, 7.162], [-6.011, 6.052, 7.161], [-1.965, 4.06, 8.404], [-5.944, 8.075, 8.634], [-2.024, 7.973, 8.507], [2.159, 3.953, 8.642], [0.083, 4.73, 9.672], [-3.942, 8.721, 9.97], [0.065, 7.472, 9.832], [-3.821, 11.452, 10.065], [-2.444, 5.96, 10.722], [1.894, 2.218, 11.726], [-4.267, 7.513, 12.222], [-0.682, 4.103, 11.998], [1.102, 6.258, 12.47], [3.852, 4.317, 12.356], [-2.324, 9.562, 12.704], [-0.57, 7.79, 14.198], [-2.745, 5.945, 14.566], [-0.07, 2.741, 14.328], [-5.517, 8.384, 14.803], [-1.088, 4.328, 16.335], [3.2, 3.478, 15.118], [0.868, 6.344, 16.232], [-2.188, 9.283, 16.102], [0.67, 2.194, 17.548], [-2.123, 4.998, 18.84], [-4.707, 7.694, 18.314], [1.577, 5.27, 19.687], [-1.395, 8.331, 19.243], [-4.006, 10.982, 18.665], [-0.914, 3.754, 21.92], [-3.699, 6.511, 21.423], [-6.556, 9.464, 20.909]]}}, {"contact_face": "(10-10)", "contact_strains_percent": [-1.1, -3.7], "area_angstrom2": 96.7, "formula": "Al48As55Dy45", "electron_barrier_eV": 0.33, "hole_barrier_eV": 1.66, "interface_energy_J_per_m2": -2.11, "k_mesh": [4, 4, 1], "largest_force_eV_per_angstrom": 0.063, "relaxation_settled": true, "thickest_mixed_layer_angstrom": 6.2, "contact_atoms": 45, "contact_atoms_over_3.6_angstrom_from_the_semiconductors": 6, "structure_from_the_learned_potential": {"lattice_angstrom": [[4.014, 8.028, 0.0], [-8.028, 8.028, 0.0], [-2.286, 2.09, 38.16]], "species": ["As", "Dy", "Dy", "Dy", "Dy", "As", "Dy", "As", "Dy", "Dy", "Dy", "As", "Dy", "Al", "As", "As", "Dy", "Dy", "Al", "Dy", "Dy", "Dy", "Al", "Al", "Dy", "Al", "Al", "As", "As", "As", "As", "As", "As", "Al", "Al", "Al", "Al", "Al", "Al", "As", "As", "As", "As", "As", "As", "Al", "Al", "Al", "Al", "Al", "Al", "As", "As", "As", "As", "As", "As", "Al", "Al", "Al", "Al", "Al", "Al", "As", "As", "As", "As", "As", "As", "Al", "Al", "Al", "Al", "Al", "Al", "As", "As", "As", "As", "As", "As", "Al", "Al", "Al", "Al", "Al", "Al", "As", "As", "As", "As", "As", "As", "Al", "Al", "Al", "Al", "Al", "Al", "As", "As", "As", "As", "As", "As", "Al", "Al", "Al", "Al", "Al", "Dy", "Al", "Dy", "Dy", "Dy", "As", "As", "As", "Dy", "Dy", "Dy", "As", "As", "Dy", "Dy", "Dy", "Dy", "As", "As", "Dy", "Dy", "Dy", "Dy", "Dy", "Dy", "Dy", "Dy", "Dy", "Dy", "Dy", "Dy", "Dy", "Dy", "Dy", "Dy", "Dy", "Dy", "Dy"], "cartesian_positions_angstrom": [[-0.343, 1.817, -16.084], [-2.586, 6.135, -16.032], [1.056, 7.011, -15.66], [-5.766, 10.692, -14.869], [-1.947, 12.537, -14.807], [-4.938, 7.966, -15.594], [-7.622, 7.513, -14.684], [-3.26, 4.124, -13.99], [-0.498, 9.427, -13.672], [-1.057, 2.498, -13.303], [-1.142, 5.955, -12.999], [1.982, 7.824, -13.034], [2.732, 5.059, -12.573], [-3.168, 10.641, -12.844], [-6.278, 10.172, -12.134], [-2.542, 14.046, -12.283], [-4.385, 7.675, -12.808], [-0.638, 11.945, -11.294], [-2.118, 8.791, -11.319], [0.106, 0.205, -10.861], [0.411, 7.57, -10.619], [0.206, 4.006, -10.389], [1.813, 10.25, -10.32], [-2.348, 6.045, -10.314], [-4.404, 10.184, -9.88], [2.624, 5.8, -9.591], [-2.758, 13.842, -9.655], [-2.052, 8.092, -8.78], [-5.967, 7.996, -8.657], [-2.092, 4.077, -8.601], [-2.056, 11.766, -8.657], [2.113, 8.172, -8.522], [1.992, 3.862, -8.223], [-0.051, 8.091, -7.196], [-7.907, 8.088, -7.101], [-3.974, 7.947, -7.173], [-0.052, 12.004, -7.149], [-3.938, 12.038, -6.994], [-0.12, 4.043, -6.998], [-0.012, 2.018, -5.652], [-0.02, 6.1, -5.714], [-0.007, 10.033, -5.707], [-4.018, 5.978, -5.727], [-3.995, 9.956, -5.694], [-3.992, 14.093, -5.691], [-2.007, 14.048, -4.257], [-6.021, 10.034, -4.257], [2.007, 6.021, -4.257], [-2.007, 2.007, -4.257], [-2.007, 6.021, -4.257], [-2.007, 10.034, -4.257], [-6.021, 8.028, -2.838], [2.007, 4.014, -2.838], [2.007, 8.028, -2.838], [-2.007, 4.014, -2.838], [-2.007, 8.028, -2.838], [-2.007, 12.041, -2.838], [-4.014, 4.014, -1.419], [-4.014, 8.028, -1.419], [-4.014, 12.041, -1.419], [0.0, 0.0, -1.419], [0.0, 4.014, -1.419], [0.0, 8.028, -1.419], [-4.014, 6.021, 0.0], [-4.014, 10.034, 0.0], [-4.014, 14.048, 0.0], [0.0, 2.007, 0.0], [0.0, 6.021, 0.0], [0.0, 10.034, 0.0], [2.007, 10.034, 1.419], [-2.007, 6.021, 1.419], [-2.007, 10.034, 1.419], [-6.021, 6.021, 1.419], [-6.021, 10.034, 1.419], [2.007, 6.021, 1.419], [-2.007, 4.014, 2.838], [-2.007, 8.028, 2.838], [-2.007, 12.041, 2.838], [-6.021, 8.028, 2.838], [2.007, 4.014, 2.838], [2.007, 8.028, 2.838], [0.0, 0.0, 4.257], [0.0, 4.014, 4.257], [0.0, 8.028, 4.257], [-4.014, 4.014, 4.257], [-4.014, 8.028, 4.257], [-4.014, 12.041, 4.257], [-0.013, 2.031, 5.657], [-0.016, 6.012, 5.708], [-0.053, 10.046, 5.735], [-3.964, 5.997, 5.681], [-4.0, 10.063, 5.729], [-3.958, 14.018, 5.696], [-6.058, 10.075, 7.05], [2.029, 5.968, 7.033], [-1.92, 13.941, 7.11], [-2.006, 2.078, 7.044], [-2.006, 5.991, 7.162], [-2.037, 10.084, 7.23], [-6.078, 8.026, 8.327], [1.944, 8.008, 8.36], [-6.033, 12.066, 8.641], [-1.73, 12.106, 8.84], [-2.244, 7.999, 8.655], [-1.867, 3.99, 8.673], [-3.925, 12.758, 9.77], [-4.011, 15.41, 9.64], [0.115, 5.025, 10.104], [-0.076, 7.604, 9.885], [-4.416, 8.194, 10.111], [-1.986, 1.79, 10.501], [-1.878, 14.032, 11.114], [-5.924, 10.86, 11.265], [-3.01, 5.46, 10.796], [-1.84, 9.875, 11.108], [-7.645, 8.736, 11.669], [-3.5, 11.815, 12.164], [0.35, 4.661, 12.65], [-4.573, 14.316, 12.73], [-5.011, 8.03, 13.068], [0.262, 7.578, 12.879], [0.696, 11.049, 12.644], [-2.22, 8.547, 13.806], [-1.327, 12.842, 13.833], [-2.094, 5.417, 14.208], [-0.698, 1.977, 13.893], [-3.809, 11.035, 14.913], [-6.218, 9.595, 15.331], [1.994, 7.673, 15.195], [1.134, 4.745, 15.539], [-0.082, 10.0, 15.407], [-3.207, 14.929, 15.929], [-3.465, 7.866, 16.309], [-1.812, 12.029, 17.533], [3.007, 9.492, 17.324], [-2.306, 4.652, 17.388], [-5.615, 10.313, 18.063], [-0.029, 7.283, 17.79], [0.71, 10.291, 19.744], [-5.235, 6.961, 18.96], [-0.042, 3.843, 19.98], [-2.735, 9.466, 19.444], [-4.814, 13.559, 18.655], [-1.506, 12.749, 21.416], [-7.956, 8.444, 20.322], [-2.28, 6.271, 20.561], [-4.956, 11.619, 21.66], [1.14, 6.966, 21.047]]}, "structure_relaxed_in_r2scan": {"lattice_angstrom": [[4.014, 8.028, 0.0], [-8.028, 8.028, 0.0], [-2.254, 2.07, 37.912]], "species": ["As", "Dy", "Dy", "Dy", "Dy", "As", "Dy", "As", "Dy", "Dy", "Dy", "As", "Dy", "Al", "As", "As", "Dy", "Dy", "Al", "Dy", "Dy", "Dy", "Al", "Al", "Dy", "Al", "Al", "As", "As", "As", "As", "As", "As", "Al", "Al", "Al", "Al", "Al", "Al", "As", "As", "As", "As", "As", "As", "Al", "Al", "Al", "Al", "Al", "Al", "As", "As", "As", "As", "As", "As", "Al", "Al", "Al", "Al", "Al", "Al", "As", "As", "As", "As", "As", "As", "Al", "Al", "Al", "Al", "Al", "Al", "As", "As", "As", "As", "As", "As", "Al", "Al", "Al", "Al", "Al", "Al", "As", "As", "As", "As", "As", "As", "Al", "Al", "Al", "Al", "Al", "Al", "As", "As", "As", "As", "As", "As", "Al", "Al", "Al", "Al", "Al", "Dy", "Al", "Dy", "Dy", "Dy", "As", "As", "As", "Dy", "Dy", "Dy", "As", "As", "Dy", "Dy", "Dy", "Dy", "As", "As", "Dy", "Dy", "Dy", "Dy", "Dy", "Dy", "Dy", "Dy", "Dy", "Dy", "Dy", "Dy", "Dy", "Dy", "Dy", "Dy", "Dy", "Dy", "Dy"], "cartesian_positions_angstrom": [[-0.361, 1.842, -16.019], [-2.607, 6.154, -15.928], [1.09, 6.642, -15.519], [-5.816, 10.778, -14.855], [-2.058, 12.477, -14.772], [-5.007, 8.015, -15.539], [-7.693, 7.508, -14.672], [-3.343, 4.035, -14.051], [-0.533, 9.364, -13.736], [-1.048, 2.565, -13.273], [-1.289, 5.916, -12.916], [1.987, 7.852, -12.99], [2.766, 5.029, -12.477], [-3.218, 10.603, -12.832], [-6.235, 10.186, -12.083], [-2.587, 14.1, -12.24], [-4.485, 7.752, -12.784], [-0.727, 11.91, -11.378], [-2.16, 8.698, -11.385], [0.059, 0.257, -10.831], [0.405, 7.617, -10.62], [0.198, 4.013, -10.367], [1.765, 10.363, -10.363], [-2.382, 5.998, -10.235], [-4.342, 10.167, -9.814], [2.582, 5.853, -9.543], [-2.779, 13.868, -9.67], [-2.07, 8.07, -8.761], [-5.986, 8.017, -8.644], [-2.021, 4.079, -8.511], [-2.026, 11.796, -8.649], [2.101, 8.186, -8.498], [2.013, 3.861, -8.208], [-0.066, 8.091, -7.196], [-7.916, 8.077, -7.11], [-3.978, 7.951, -7.174], [-0.035, 12.02, -7.152], [-3.916, 12.045, -7.0], [-0.082, 4.039, -6.956], [-0.001, 1.998, -5.63], [-0.011, 6.112, -5.684], [-0.009, 10.041, -5.7], [-4.017, 5.99, -5.704], [-3.994, 9.968, -5.683], [-3.992, 14.09, -5.673], [-2.007, 14.048, -4.257], [-6.021, 10.034, -4.257], [2.007, 6.021, -4.257], [-2.007, 2.007, -4.257], [-2.007, 6.021, -4.257], [-2.007, 10.034, -4.257], [-6.021, 8.028, -2.838], [2.007, 4.014, -2.838], [2.007, 8.028, -2.838], [-2.007, 4.014, -2.838], [-2.007, 8.028, -2.838], [-2.007, 12.041, -2.838], [-4.014, 4.014, -1.419], [-4.014, 8.028, -1.419], [-4.014, 12.041, -1.419], [0.0, 0.0, -1.419], [0.0, 4.014, -1.419], [0.0, 8.028, -1.419], [-4.014, 6.021, 0.0], [-4.014, 10.034, 0.0], [-4.014, 14.048, 0.0], [0.0, 2.007, 0.0], [0.0, 6.021, 0.0], [0.0, 10.034, 0.0], [2.007, 10.034, 1.419], [-2.007, 6.021, 1.419], [-2.007, 10.034, 1.419], [-6.021, 6.021, 1.419], [-6.021, 10.034, 1.419], [2.007, 6.021, 1.419], [-2.007, 4.014, 2.838], [-2.007, 8.028, 2.838], [-2.007, 12.041, 2.838], [-6.021, 8.028, 2.838], [2.007, 4.014, 2.838], [2.007, 8.028, 2.838], [0.0, 0.0, 4.257], [0.0, 4.014, 4.257], [0.0, 8.028, 4.257], [-4.014, 4.014, 4.257], [-4.014, 8.028, 4.257], [-4.014, 12.041, 4.257], [0.012, 2.029, 5.636], [-0.012, 6.014, 5.702], [-0.016, 10.05, 5.713], [-3.941, 5.999, 5.678], [-3.996, 10.06, 5.705], [-3.96, 14.022, 5.684], [-6.043, 10.078, 7.071], [2.03, 5.965, 7.047], [-1.912, 13.954, 7.102], [-1.962, 2.082, 7.05], [-1.987, 6.013, 7.201], [-2.013, 10.098, 7.194], [-6.087, 8.018, 8.34], [1.952, 8.026, 8.354], [-5.969, 12.066, 8.624], [-1.671, 12.066, 8.738], [-2.21, 8.056, 8.631], [-1.784, 3.987, 8.681], [-3.806, 12.682, 9.815], [-4.023, 15.384, 9.677], [0.132, 5.105, 10.121], [-0.061, 7.639, 9.876], [-4.42, 8.196, 10.125], [-1.957, 1.763, 10.548], [-2.083, 14.117, 11.421], [-5.948, 10.907, 11.247], [-3.46, 5.235, 10.613], [-1.928, 9.889, 11.201], [-7.587, 8.708, 11.708], [-3.576, 11.876, 12.262], [0.337, 4.654, 12.653], [-4.808, 14.343, 12.698], [-4.956, 8.123, 13.098], [0.183, 7.589, 12.876], [0.587, 11.05, 12.592], [-2.229, 8.698, 13.861], [-1.316, 12.812, 13.894], [-2.182, 5.467, 14.02], [-0.806, 1.946, 13.859], [-3.841, 11.099, 15.034], [-6.305, 9.617, 15.321], [1.962, 7.626, 15.14], [1.094, 4.66, 15.457], [-0.073, 10.021, 15.434], [-3.203, 14.915, 15.779], [-3.494, 7.831, 16.285], [-1.777, 12.002, 17.558], [3.026, 9.449, 17.268], [-2.296, 4.586, 17.264], [-5.634, 10.306, 18.057], [-0.086, 7.307, 17.587], [0.674, 10.219, 19.67], [-5.29, 7.002, 18.835], [-0.078, 3.822, 19.851], [-2.735, 9.429, 19.356], [-4.752, 13.513, 18.43], [-1.537, 12.687, 21.21], [-7.991, 8.394, 20.21], [-2.337, 6.217, 20.321], [-5.027, 11.641, 21.456], [1.162, 6.9, 20.774]]}}, {"contact_face": "(10-10)", "contact_strains_percent": [1.5, -6.2], "area_angstrom2": 96.7, "formula": "Al48As56Dy42", "electron_barrier_eV": 0.48, "hole_barrier_eV": 1.52, "interface_energy_J_per_m2": -2.0, "rough_electron_barriers_at_the_semiconductors_upper_and_lower_faces_from_the_field_in_its_middle_eV": [0.62, 0.33], "k_mesh": [6, 2, 1], "largest_force_eV_per_angstrom": 0.053, "relaxation_settled": true, "thickest_mixed_layer_angstrom": 5.9, "contact_atoms": 42, "contact_atoms_over_3.6_angstrom_from_the_semiconductors": 6, "structure_from_the_learned_potential": {"lattice_angstrom": [[4.014, 4.014, 0.0], [-12.041, 12.041, 0.0], [-3.069, 3.077, 37.033]], "species": ["Dy", "Dy", "Dy", "Dy", "Dy", "As", "Dy", "Dy", "Dy", "Dy", "As", "As", "As", "Dy", "As", "Dy", "Dy", "As", "As", "Dy", "Dy", "Dy", "Al", "Al", "Dy", "Al", "Al", "Al", "Al", "As", "As", "As", "As", "As", "As", "Al", "Al", "Al", "Al", "Al", "Al", "As", "As", "As", "As", "As", "As", "Al", "Al", "Al", "Al", "Al", "Al", "As", "As", "As", "As", "As", "As", "Al", "Al", "Al", "Al", "Al", "Al", "As", "As", "As", "As", "As", "As", "Al", "Al", "Al", "Al", "Al", "Al", "As", "As", "As", "As", "As", "As", "Al", "Al", "Al", "Al", "Al", "Al", "As", "As", "As", "As", "As", "As", "Al", "Al", "Al", "Al", "Al", "Al", "As", "As", "As", "As", "As", "As", "Al", "Dy", "Al", "Al", "Al", "Dy", "Dy", "Al", "As", "Dy", "Dy", "As", "Al", "As", "Dy", "Dy", "As", "As", "As", "Dy", "Dy", "Dy", "Dy", "Dy", "As", "Dy", "Dy", "Dy", "Dy", "Dy", "Dy", "Dy", "Dy", "Dy", "Dy", "Dy", "Dy", "Dy", "Dy"], "cartesian_positions_angstrom": [[1.474, 4.335, -15.998], [-0.88, 6.929, -15.875], [-5.326, 11.545, -16.041], [-7.84, 13.903, -15.551], [-3.183, 9.26, -15.465], [-6.266, 8.672, -15.484], [0.71, 1.131, -14.782], [-4.115, 6.195, -14.38], [-8.473, 10.65, -14.332], [-1.815, 3.424, -13.959], [0.18, 5.42, -13.76], [-6.049, 12.37, -13.388], [-9.278, 13.191, -12.935], [-5.409, 9.451, -12.828], [-6.479, 6.525, -12.598], [-1.436, 7.496, -12.41], [-7.121, 15.042, -12.096], [-0.601, 1.641, -11.898], [-2.953, 4.935, -11.87], [1.413, 3.621, -11.876], [-8.235, 8.313, -11.002], [-7.834, 11.816, -10.864], [-3.364, 9.269, -10.666], [-2.59, 2.536, -10.516], [-4.575, 6.561, -10.33], [-1.268, 5.77, -9.933], [-5.801, 9.822, -9.89], [-6.158, 14.095, -9.522], [-8.91, 14.361, -9.506], [-2.043, 8.002, -8.853], [1.9, 4.251, -8.742], [-9.975, 12.312, -8.54], [-1.988, 3.925, -8.534], [-6.148, 7.877, -8.442], [-5.972, 11.906, -8.406], [3.932, 4.113, -7.218], [0.043, 3.943, -7.129], [-4.03, 8.031, -7.164], [-0.03, 8.03, -7.158], [-8.04, 12.063, -7.027], [-8.028, 7.999, -6.95], [-8.034, 10.045, -5.647], [-8.013, 14.132, -5.726], [-4.016, 6.019, -5.734], [-4.005, 9.966, -5.66], [0.002, 2.002, -5.676], [-0.019, 6.005, -5.746], [-6.021, 6.021, -4.257], [-6.021, 10.034, -4.257], [-2.007, 2.007, -4.257], [-2.007, 6.021, -4.257], [-10.034, 10.034, -4.257], [2.007, 2.007, -4.257], [-6.021, 8.028, -2.838], [-6.021, 12.041, -2.838], [-2.007, 4.014, -2.838], [-2.007, 8.028, -2.838], [-10.034, 12.041, -2.838], [2.007, 4.014, -2.838], [-4.014, 4.014, -1.419], [-4.014, 8.028, -1.419], [0.0, 0.0, -1.419], [0.0, 4.014, -1.419], [-8.028, 8.028, -1.419], [-8.028, 12.041, -1.419], [-4.014, 6.021, 0.0], [-4.014, 10.034, 0.0], [0.0, 2.007, 0.0], [0.0, 6.021, 0.0], [-8.028, 10.034, 0.0], [-8.028, 14.048, 0.0], [-2.007, 2.007, 1.419], [-2.007, 6.021, 1.419], [-10.034, 10.034, 1.419], [2.007, 2.007, 1.419], [-6.021, 6.021, 1.419], [-6.021, 10.034, 1.419], [-2.007, 4.014, 2.838], [-2.007, 8.028, 2.838], [-10.034, 12.041, 2.838], [2.007, 4.014, 2.838], [-6.021, 8.028, 2.838], [-6.021, 12.041, 2.838], [0.0, 0.0, 4.257], [0.0, 4.014, 4.257], [-8.028, 8.028, 4.257], [-8.028, 12.041, 4.257], [-4.014, 4.014, 4.257], [-4.014, 8.028, 4.257], [-0.056, 2.008, 5.694], [-0.047, 6.002, 5.735], [-8.018, 10.042, 5.613], [-8.014, 14.034, 5.728], [-3.989, 6.023, 5.7], [-3.942, 10.05, 5.682], [-6.012, 10.102, 6.954], [-9.93, 10.088, 7.068], [-10.106, 13.965, 7.083], [-1.939, 10.006, 7.152], [-2.055, 2.081, 7.162], [-2.051, 6.006, 7.227], [-5.97, 8.169, 8.422], [2.195, 3.98, 8.555], [-6.066, 12.0, 8.491], [-1.896, 8.056, 8.662], [-2.276, 3.998, 8.706], [-9.956, 12.024, 8.708], [-0.037, 3.623, 9.438], [-7.887, 13.943, 9.465], [-3.969, 8.883, 9.67], [-3.945, 11.564, 9.668], [0.149, 1.02, 10.247], [-6.654, 10.167, 10.874], [-1.942, 7.187, 11.376], [-5.254, 12.845, 11.524], [0.053, 5.274, 11.485], [1.95, 3.282, 11.658], [-2.128, 3.461, 11.812], [-4.76, 8.153, 11.991], [-4.458, 5.621, 12.175], [-7.896, 13.379, 12.25], [-10.138, 11.655, 12.309], [-3.313, 10.696, 12.584], [-0.491, 1.271, 13.092], [-8.025, 9.707, 13.586], [-2.558, 5.755, 13.907], [-6.307, 11.989, 14.316], [0.779, 5.174, 14.423], [-1.063, 8.112, 14.753], [-8.605, 14.725, 14.764], [-4.495, 7.593, 14.889], [-3.194, 10.105, 15.383], [0.212, 1.898, 15.789], [-9.397, 11.272, 15.862], [-7.216, 8.812, 16.227], [-2.137, 4.379, 16.278], [-0.112, 6.279, 18.128], [-2.634, 8.704, 17.863], [-5.154, 10.94, 18.032], [-7.38, 13.34, 17.674], [2.216, 3.886, 17.86], [-3.51, 5.442, 19.167], [-5.851, 7.877, 19.41], [-8.324, 10.198, 19.282], [-10.578, 12.669, 18.908], [-0.887, 2.985, 19.37]]}, "structure_relaxed_in_r2scan": {"lattice_angstrom": [[4.014, 4.014, 0.0], [-12.041, 12.041, 0.0], [-2.998, 3.076, 36.863]], "species": ["Dy", "Dy", "Dy", "Dy", "Dy", "As", "Dy", "Dy", "Dy", "Dy", "As", "As", "As", "Dy", "As", "Dy", "Dy", "As", "As", "Dy", "Dy", "Dy", "Al", "Al", "Dy", "Al", "Al", "Al", "Al", "As", "As", "As", "As", "As", "As", "Al", "Al", "Al", "Al", "Al", "Al", "As", "As", "As", "As", "As", "As", "Al", "Al", "Al", "Al", "Al", "Al", "As", "As", "As", "As", "As", "As", "Al", "Al", "Al", "Al", "Al", "Al", "As", "As", "As", "As", "As", "As", "Al", "Al", "Al", "Al", "Al", "Al", "As", "As", "As", "As", "As", "As", "Al", "Al", "Al", "Al", "Al", "Al", "As", "As", "As", "As", "As", "As", "Al", "Al", "Al", "Al", "Al", "Al", "As", "As", "As", "As", "As", "As", "Al", "Dy", "Al", "Al", "Al", "Dy", "Dy", "Al", "As", "Dy", "Dy", "As", "Al", "As", "Dy", "Dy", "As", "As", "As", "Dy", "Dy", "Dy", "Dy", "Dy", "As", "Dy", "Dy", "Dy", "Dy", "Dy", "Dy", "Dy", "Dy", "Dy", "Dy", "Dy", "Dy", "Dy", "Dy"], "cartesian_positions_angstrom": [[1.419, 4.286, -16.01], [-0.87, 6.989, -15.867], [-5.283, 11.431, -16.033], [-7.871, 13.844, -15.498], [-3.195, 9.226, -15.282], [-6.229, 8.551, -15.37], [0.6, 1.108, -14.611], [-4.157, 6.204, -14.327], [-8.504, 10.61, -14.303], [-1.877, 3.411, -13.926], [0.139, 5.399, -13.759], [-6.0, 12.304, -13.334], [-9.284, 13.18, -12.939], [-5.374, 9.471, -12.776], [-6.452, 6.493, -12.498], [-1.452, 7.5, -12.427], [-7.153, 15.031, -12.115], [-0.573, 1.67, -11.826], [-2.964, 4.893, -11.79], [1.391, 3.701, -11.817], [-8.233, 8.337, -10.92], [-7.836, 11.788, -10.892], [-3.363, 9.319, -10.56], [-2.6, 2.53, -10.468], [-4.539, 6.607, -10.316], [-1.291, 5.785, -9.943], [-5.786, 9.821, -9.824], [-6.274, 14.142, -9.49], [-8.933, 14.386, -9.624], [-2.052, 8.003, -8.815], [1.93, 4.277, -8.699], [-9.95, 12.353, -8.548], [-1.979, 3.94, -8.515], [-6.136, 7.873, -8.406], [-5.979, 11.942, -8.397], [3.969, 4.064, -7.264], [0.058, 3.924, -7.123], [-4.019, 8.027, -7.147], [-0.022, 8.044, -7.157], [-8.043, 12.096, -7.038], [-8.029, 8.02, -6.946], [-8.034, 10.07, -5.646], [-8.014, 14.139, -5.698], [-4.015, 6.021, -5.707], [-4.008, 9.982, -5.654], [0.007, 1.962, -5.677], [-0.02, 6.006, -5.737], [-6.021, 6.021, -4.257], [-6.021, 10.034, -4.257], [-2.007, 2.007, -4.257], [-2.007, 6.021, -4.257], [-10.034, 10.034, -4.257], [2.007, 2.007, -4.257], [-6.021, 8.028, -2.838], [-6.021, 12.041, -2.838], [-2.007, 4.014, -2.838], [-2.007, 8.028, -2.838], [-10.034, 12.041, -2.838], [2.007, 4.014, -2.838], [-4.014, 4.014, -1.419], [-4.014, 8.028, -1.419], [0.0, 0.0, -1.419], [0.0, 4.014, -1.419], [-8.028, 8.028, -1.419], [-8.028, 12.041, -1.419], [-4.014, 6.021, 0.0], [-4.014, 10.034, 0.0], [0.0, 2.007, 0.0], [0.0, 6.021, 0.0], [-8.028, 10.034, 0.0], [-8.028, 14.048, 0.0], [-2.007, 2.007, 1.419], [-2.007, 6.021, 1.419], [-10.034, 10.034, 1.419], [2.007, 2.007, 1.419], [-6.021, 6.021, 1.419], [-6.021, 10.034, 1.419], [-2.007, 4.014, 2.838], [-2.007, 8.028, 2.838], [-10.034, 12.041, 2.838], [2.007, 4.014, 2.838], [-6.021, 8.028, 2.838], [-6.021, 12.041, 2.838], [0.0, 0.0, 4.257], [0.0, 4.014, 4.257], [-8.028, 8.028, 4.257], [-8.028, 12.041, 4.257], [-4.014, 4.014, 4.257], [-4.014, 8.028, 4.257], [-0.068, 2.004, 5.661], [-0.046, 6.007, 5.718], [-8.023, 10.039, 5.606], [-8.023, 14.036, 5.715], [-4.003, 6.021, 5.689], [-3.957, 10.052, 5.68], [-6.029, 10.094, 6.976], [-9.939, 10.078, 7.062], [-10.127, 13.971, 7.061], [-1.955, 10.002, 7.165], [-2.05, 2.066, 7.158], [-2.056, 6.006, 7.219], [-5.968, 8.157, 8.43], [2.212, 3.966, 8.51], [-6.062, 12.016, 8.487], [-1.897, 8.044, 8.636], [-2.252, 3.995, 8.661], [-9.96, 12.025, 8.644], [-0.009, 3.654, 9.447], [-7.937, 13.954, 9.439], [-3.966, 8.876, 9.688], [-3.958, 11.53, 9.678], [0.263, 1.061, 10.146], [-6.669, 10.104, 10.84], [-1.964, 7.159, 11.36], [-5.29, 12.819, 11.523], [0.07, 5.281, 11.483], [2.038, 3.368, 11.624], [-2.118, 3.463, 11.803], [-4.756, 8.13, 12.007], [-4.494, 5.578, 12.143], [-7.853, 13.422, 12.225], [-10.089, 11.679, 12.208], [-3.352, 10.695, 12.594], [-0.396, 1.324, 13.123], [-8.014, 9.733, 13.513], [-2.523, 5.684, 13.868], [-6.305, 12.024, 14.342], [0.719, 5.218, 14.409], [-1.058, 8.04, 14.762], [-8.642, 14.77, 14.689], [-4.463, 7.473, 14.9], [-3.38, 10.12, 15.361], [0.192, 1.924, 15.818], [-9.384, 11.331, 15.826], [-7.184, 8.809, 16.191], [-2.143, 4.441, 16.323], [-0.059, 6.305, 18.003], [-2.643, 8.722, 17.801], [-5.192, 10.929, 17.952], [-7.38, 13.391, 17.526], [2.217, 3.845, 17.864], [-3.563, 5.458, 19.161], [-5.782, 7.927, 19.351], [-8.352, 10.145, 19.159], [-10.563, 12.69, 18.87], [-0.926, 2.999, 19.376]]}}], "notes_on_the_results": {"notes": ["in cells 1, 2 and 3 the two interfaces together are rich in the semiconductor's anions, as the search could choose among a face's endings and add atoms; a real contact with fewer to draw on could have another barrier", "the chemical potentials given are in the middle of the range that the two crystals allow; the search could add or remove atoms at those, as if from a reservoir, and the interface energy includes what that gained; had the two crystals been their only source, with pure elements left over, the same cells would give about −1.6 J/m², or less if those elements reacted in turn", "in all of its cells the two crystals have mixed, so the interface isn't abrupt: the barrier there is that of the mixed layer found, and not of the contact's own crystal and face, and the interface energy includes the heat of that reaction, as far as this thin cell and short search let it go", "in cell 2 the thin contact has sheared, changed its structure or lost its order, as most atoms in its middle have left its crystal's sites, and the interface energy includes what that gained"]}, "run_times": ["structure search with the learned potential PET-MAD, 3 runs (99 to 148 atoms): 413 to 571 s each on 16 vCPUs (AMD EPYC, Intel Xeon).", "r²SCAN relaxation in our DFT code, 3 runs (99 to 148 atoms): 188 to 292 s each on 16 vCPUs (AMD EPYC, Intel Xeon).", "r²SCAN single point in our DFT code (99 atoms): 463 s on 16 vCPUs (Intel Xeon).", "r²SCAN single point in our DFT code (148 atoms): 198 s on 60 vCPUs (AMD EPYC).", "r²SCAN single point in our DFT code (146 atoms): 235 s on 16 vCPUs (AMD EPYC)."]}